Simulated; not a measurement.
{"series": "Ions by the loss of NH2 from Ge(NH2)ₙ, in the gas", "what_changes": "the number of NH2 ligands, n", "about": "These values are gathered from the members' own records, and the series may have further members that aren't given here. A pair of members is compared in the methods that have both. The methods disagree on it if two put it in opposite orders, each by more than any stated margin, and it's otherwise too close to tell if one is within that margin. Signs are counted likewise. A percentage is null where the mean size is within the margin. Agreement between methods doesn't show that they're right.", "quantities": [{"quantity": "the threshold at 0 K of dissociative attachment, with the electron on what is lost, in eV", "methods_and_checks": ["A threshold is the least energy that an electron has to bring for the parts at rest, with no barrier or resonance calculated, and a negative one means that the step gives out energy. Single points in PySCF, in a triple-zeta basis with diffuse functions (quadruple zeta for CCSD(T)), on ωB97X-D3(BJ) structures, with a shared spin–orbit shift and, unless the value is vertical, zero-point energy. A member may never have been made. Each ion has the lowest form that any start reached. Other isomers weren't searched for, and may lie lower. Thresholds of attachment aren't checked against measurements."], "members": [{"member": "e⁻ + Ge(NH2) → Ge + NH2⁻", "note": "One determinant may give only part of the spin–orbit lowering of the free Ge, so thresholds that produce it may be too high.", "ωB97M-V": 2.96, "PBE0-D3(BJ)": 3.06, "r²SCAN-D4": 3.08, "B2GP-PLYP-D3(BJ)": 3.0, "CCSD(T)": 2.89}, {"member": "e⁻ + Ge(NH2)2 → Ge(NH2) + NH2⁻", "ωB97M-V": 2.93, "PBE0-D3(BJ)": 2.96, "r²SCAN-D4": 2.91, "B2GP-PLYP-D3(BJ)": 2.94, "CCSD(T)": 2.89}, {"member": "e⁻ + Ge(NH2)3 → Ge(NH2)2 + NH2⁻", "ωB97M-V": 0.72, "PBE0-D3(BJ)": 0.96, "r²SCAN-D4": 0.96, "B2GP-PLYP-D3(BJ)": 0.79, "CCSD(T)": 0.72}, {"member": "e⁻ + Ge(NH2)4 → Ge(NH2)3 + NH2⁻", "ωB97M-V": 3.09, "PBE0-D3(BJ)": 3.07, "r²SCAN-D4": 2.92, "B2GP-PLYP-D3(BJ)": 3.12, "CCSD(T)": 3.14}], "agreement": {"margin": 0.05, "all methods": {"on_each_member's_sign": {"agree": 4, "disagree": 0}, "on_each_pair's_order": {"agree": 3, "disagree": 1, "too_close_to_tell": 2}}, "PBE0-D3(BJ) against ωB97M-V": {"on_each_member's_sign": {"agree": 4, "disagree": 0}, "on_each_pair's_order": {"agree": 4, "disagree": 0, "too_close_to_tell": 2}, "mean_difference": 0.0875, "mean_absolute_difference_as_percent_of_the_mean_size": 4.0, "mean_absolute_difference_in_changes_between_members_as_percent_of_their_mean_size": 11.9}, "r²SCAN-D4 against ωB97M-V": {"on_each_member's_sign": {"agree": 4, "disagree": 0}, "on_each_pair's_order": {"agree": 3, "disagree": 1, "too_close_to_tell": 2}, "mean_difference": 0.0425, "mean_absolute_difference_as_percent_of_the_mean_size": 5.7, "mean_absolute_difference_in_changes_between_members_as_percent_of_their_mean_size": 19.2}, "B2GP-PLYP-D3(BJ) against ωB97M-V": {"on_each_member's_sign": {"agree": 4, "disagree": 0}, "on_each_pair's_order": {"agree": 5, "disagree": 0, "too_close_to_tell": 1}, "mean_difference": 0.0375, "mean_absolute_difference_as_percent_of_the_mean_size": 1.5, "mean_absolute_difference_in_changes_between_members_as_percent_of_their_mean_size": 2.7}, "CCSD(T) against ωB97M-V": {"on_each_member's_sign": {"agree": 4, "disagree": 0}, "on_each_pair's_order": {"agree": 5, "disagree": 0, "too_close_to_tell": 1}, "mean_difference": -0.015, "mean_absolute_difference_as_percent_of_the_mean_size": 1.6, "mean_absolute_difference_in_changes_between_members_as_percent_of_their_mean_size": 5.6}}}, {"quantity": "the threshold at 0 K of dissociative ionisation, in eV", "methods_and_checks": ["A threshold is the least energy that an electron has to bring for the parts at rest, with no barrier or resonance calculated, and a negative one means that the step gives out energy. Single points in PySCF, in a triple-zeta basis with diffuse functions (quadruple zeta for CCSD(T)), on ωB97X-D3(BJ) structures, with a shared spin–orbit shift and, unless the value is vertical, zero-point energy. A member may never have been made. Each ion has the lowest form that any start reached. Other isomers weren't searched for, and may lie lower. The check that follows covers only the members that are marked as within it. On 16 measured thresholds of dissociative ionisation (of halomethanes, three hydrides and three carbonyls), ωB97M-V is off by a mean of 0.25 eV (2.1%), which passes the limit of 3% that was set beforehand, as do its trends."], "members": [{"member": "e⁻ + Ge(NH2) → Ge⁺ + NH2 + 2 e⁻", "ωB97M-V": 11.28, "PBE0-D3(BJ)": 11.43, "r²SCAN-D4": 11.56, "B2GP-PLYP-D3(BJ)": 11.36, "CCSD(T)": 11.41}, {"member": "e⁻ + Ge(NH2)2 → Ge(NH2)⁺ + NH2 + 2 e⁻", "ωB97M-V": 10.36, "PBE0-D3(BJ)": 10.39, "r²SCAN-D4": 10.42, "B2GP-PLYP-D3(BJ)": 10.39, "CCSD(T)": 10.45}, {"member": "e⁻ + Ge(NH2)3 → Ge(NH2)2⁺ + NH2 + 2 e⁻", "ωB97M-V": 10.08, "PBE0-D3(BJ)": 10.04, "r²SCAN-D4": 9.98, "B2GP-PLYP-D3(BJ)": 10.08, "CCSD(T)": 10.17}, {"member": "e⁻ + Ge(NH2)4 → Ge(NH2)3⁺ + NH2 + 2 e⁻", "ωB97M-V": 9.79, "PBE0-D3(BJ)": 9.69, "r²SCAN-D4": 9.66, "B2GP-PLYP-D3(BJ)": 9.77, "CCSD(T)": 9.88}], "agreement": {"margin": 0.05, "all methods": {"on_each_member's_sign": {"agree": 4, "disagree": 0}, "on_each_pair's_order": {"agree": 6, "disagree": 0}}, "PBE0-D3(BJ) against ωB97M-V": {"on_each_member's_sign": {"agree": 4, "disagree": 0}, "on_each_pair's_order": {"agree": 6, "disagree": 0}, "mean_difference": 0.01, "mean_absolute_difference_as_percent_of_the_mean_size": 0.8, "mean_absolute_difference_in_changes_between_members_as_percent_of_their_mean_size": 17.3}, "r²SCAN-D4 against ωB97M-V": {"on_each_member's_sign": {"agree": 4, "disagree": 0}, "on_each_pair's_order": {"agree": 6, "disagree": 0}, "mean_difference": 0.0275, "mean_absolute_difference_as_percent_of_the_mean_size": 1.4, "mean_absolute_difference_in_changes_between_members_as_percent_of_their_mean_size": 29.3}, "B2GP-PLYP-D3(BJ) against ωB97M-V": {"on_each_member's_sign": {"agree": 4, "disagree": 0}, "on_each_pair's_order": {"agree": 6, "disagree": 0}, "mean_difference": 0.0225, "mean_absolute_difference_as_percent_of_the_mean_size": 0.3, "mean_absolute_difference_in_changes_between_members_as_percent_of_their_mean_size": 6.9}, "CCSD(T) against ωB97M-V": {"on_each_member's_sign": {"agree": 4, "disagree": 0}, "on_each_pair's_order": {"agree": 6, "disagree": 0}, "mean_difference": 0.1, "mean_absolute_difference_as_percent_of_the_mean_size": 1.0, "mean_absolute_difference_in_changes_between_members_as_percent_of_their_mean_size": 2.5}}}, {"quantity": "the threshold at 0 K of dissociative attachment, with the electron on what remains, in eV", "methods_and_checks": ["A threshold is the least energy that an electron has to bring for the parts at rest, with no barrier or resonance calculated, and a negative one means that the step gives out energy. Single points in PySCF, in a triple-zeta basis with diffuse functions (quadruple zeta for CCSD(T)), on ωB97X-D3(BJ) structures, with a shared spin–orbit shift and, unless the value is vertical, zero-point energy. A member may never have been made. Each ion has the lowest form that any start reached. Other isomers weren't searched for, and may lie lower. Thresholds of attachment aren't checked against measurements."], "members": [{"member": "e⁻ + Ge(NH2) → Ge⁻ + NH2", "ωB97M-V": 2.47, "PBE0-D3(BJ)": 2.29, "r²SCAN-D4": 2.17, "B2GP-PLYP-D3(BJ)": 2.48, "CCSD(T)": 2.34}, {"member": "e⁻ + Ge(NH2)2 → Ge(NH2)⁻ + NH2", "ωB97M-V": 3.44, "PBE0-D3(BJ)": 3.22, "r²SCAN-D4": 3.1, "B2GP-PLYP-D3(BJ)": 3.43, "CCSD(T)": 3.38}, {"member": "e⁻ + Ge(NH2)4 → Ge(NH2)3⁻ + NH2", "ωB97M-V": 2.23, "PBE0-D3(BJ)": 2.23, "r²SCAN-D4": 2.1, "B2GP-PLYP-D3(BJ)": 2.3, "CCSD(T)": 2.3}], "agreement": {"margin": 0.05, "all methods": {"on_each_member's_sign": {"agree": 3, "disagree": 0}, "on_each_pair's_order": {"agree": 2, "disagree": 0, "too_close_to_tell": 1}}, "PBE0-D3(BJ) against ωB97M-V": {"on_each_member's_sign": {"agree": 3, "disagree": 0}, "on_each_pair's_order": {"agree": 3, "disagree": 0}, "mean_difference": -0.133, "mean_absolute_difference_as_percent_of_the_mean_size": 4.9, "mean_absolute_difference_in_changes_between_members_as_percent_of_their_mean_size": 18.2}, "r²SCAN-D4 against ωB97M-V": {"on_each_member's_sign": {"agree": 3, "disagree": 0}, "on_each_pair's_order": {"agree": 3, "disagree": 0}, "mean_difference": -0.257, "mean_absolute_difference_as_percent_of_the_mean_size": 9.5, "mean_absolute_difference_in_changes_between_members_as_percent_of_their_mean_size": 17.4}, "B2GP-PLYP-D3(BJ) against ωB97M-V": {"on_each_member's_sign": {"agree": 3, "disagree": 0}, "on_each_pair's_order": {"agree": 3, "disagree": 0}, "mean_difference": 0.0233, "mean_absolute_difference_as_percent_of_the_mean_size": 1.1, "mean_absolute_difference_in_changes_between_members_as_percent_of_their_mean_size": 6.6}, "CCSD(T) against ωB97M-V": {"on_each_member's_sign": {"agree": 3, "disagree": 0}, "on_each_pair's_order": {"agree": 2, "disagree": 0, "too_close_to_tell": 1}, "mean_difference": -0.04, "mean_absolute_difference_as_percent_of_the_mean_size": 3.2, "mean_absolute_difference_in_changes_between_members_as_percent_of_their_mean_size": 16.5}}}]}